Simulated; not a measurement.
{"formula": "Hf2ZrInN", "space_group": "P4/mmm", "property": "optical response and colour of a metal", "method": {"name": "r²SCAN", "program": "dft", "known_error": "In our tests on 21 metals, its reflectance near 633 nm missed the measured one by 4 percentage points in the median, but by 19 to 28 in copper, TiN and AuAl₂, and in an earlier test by 38 in VN."}, "notes": ["The spectrum is that of independent particles, without local fields or spin–orbit coupling. The free electrons' damping isn't calculated, but taken as 0.1 eV. The transitions between bands are smeared by 0.1 eV, and their lifetimes, which would smooth peaks and dips, are left out.", "A reflectance is a flat surface's at normal incidence, and the colour is that of its mirror reflection in daylight. They and ε are means over polarisations. The film is free-standing and has that mean ε, and the sunlight is AM1.5G. The sphere is far smaller than the wavelength, and a value for a range is a mean over photon energy. The dip is the lowest clear local minimum from 390 to 750 nm, and its place is only rough.", "The lowest plasmon is taken as the first energy at which ε₁ rises through zero with an ε₂ under 2, or under 5 if that zero is sharp. The strongest peak of energy loss can lie far higher. Over 8 eV ε₁ often grazes zero, so the plasmon can be many eV wide, and another zero could have counted. Its energy hasn't been tested against measurement."], "structure": {"cell": {"a": 4.356, "c": 4.734}, "sites": [["Hf", "2e", 0, 0.5, 0.5], ["Zr", "1a", 0, 0, 0], ["In", "1c", 0.5, 0.5, 0], ["N", "1b", 0, 0, 0.5]], "relaxed_in": "r²SCAN", "starting_structure": "a calculated one from the Alexandria database"}, "values": {"unscreened_plasma_energy_of_free_electrons_eV": 2.1, "least_unscreened_plasma_energy_over_polarisations_eV": 2.02, "polarisation_of_plasmon_and_onset": "none, as they are those of the mean ε", "lowest_plasmon_eV": 16.61, "interband_onset_eV": null, "reflectance_percent": {"450 nm": 56, "550 nm": 50, "633 nm": 41, "650 nm": 41}, "permittivity_at_633_nm": {"ε1": 9.4, "ε2": 13}, "dip_in_reflectance": {"wavelength_nm": 640, "reflectance_percent": 41}, "interband_ε2": {"0.5 eV": 56, "0.75 eV": 39, "1 eV": 32, "1.25 eV": 26, "1.5 eV": 19, "2 eV": 13, "3 eV": 20, "5 eV": 8.3}, "colour_CIELAB": {"L*": 75, "a*": -6, "b*": -7, "C*": 9}, "sunlight_absorbed_by_an_opaque_piece_percent": 47, "daylight_through_a_10_nm_film_percent": 22, "width_of_hyperbolic_range_eV": 0.0, "absorption_of_a_small_sphere_in_water_um2_per_um3": {"400 to 700 nm": 10, "700 to 1350 nm": 6.1}, "mean_interband_ε2_from_800_to_2500_nm": 32}, "ground_state": {"method": "r²SCAN", "program": "dft", "energy_above_hull_meV_per_atom": 112, "magnetic_order": "none"}, "notes_on_the_results": {"notes": ["The free electrons' plasma energy is 2.10 eV (2.0 across c and 2.2 along c). The mean ε₁ first rises through zero at 0.14 eV, but with an ε₂ of 193 that is too damped to count as a plasmon. The lowest zero that is sharp, or has little loss, is the plasmon at 16.61 eV.", "Up to 8 eV, the mean ε₂ of the transitions between bands has a local peak of 26 at 2.4 eV. It is already over 1 at 0.3 eV, the lowest energy that is looked at, so no onset is given. A clear window, in which it stays under 1 just above the plasmon, is looked for only where the plasmon lies under 5 eV.", "At 633 nm, by axis, ε is 11 + 16i across c and 6.6 + 8.6i along c. Depending on the polarisation, it reflects 44% across c and 33% along c, a contrast of 11 points.", "Between 0.5 and 5 eV, a small sphere of it in water absorbs with its most prominent peak at 1.80 eV, where its cross-section for each volume is 9.8 μm² per μm³ and ε is 2.2 + 11i for the polarisation that absorbs most. By 5 eV that cross-section has risen further, to 53. The sphere's plasmon needs ε₁ near −3.5 and a small ε₂.", "From 5.11 eV to 6.04 eV, ε₁ is negative for one polarisation and positive for another, and that is the widest of several such stretches. But to count as hyperbolic it has to be larger in size than ε₂ in both, and no such range is 0.05 eV wide. Within that stretch it comes nearest at 5.68 eV, where ε is −1.7 + 7.1i across c and 1.4 + 7.1i along c."]}, "run_times": {"this_property": ["r²SCAN single point with independent-particle optics (5 atoms, 640 k-points, 320-point k-mesh for the optics, 84 bands, k·p interpolation between the k-points): 45 s on 4 vCPUs (Intel Xeon)."]}}